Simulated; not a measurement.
{"step": "Ru(Me-amd)(CO)* → Ru(CO)* + Me-amd*", "covered_by": "O*, 10 in the cell, or 9.8 a nm²", "abbreviations": {"Me-amd": "N,N'-dimethylacetamidinate, C4H9N2"}, "face": "Ru(0001)", "about": "Part of a network of reactions for the thermal atomic layer deposition of Ru on itself. The slab was cut from the crystal at rev-vdW-DF2's lattice (a = 2.711, c = 4.276 Å), and is 6.4 Å thick, with its lowest 50% of atoms held. In rev-vdW-DF2's tests of this slab with Cl, CO and an adatom, a finer k-mesh than the energies' moved an energy of adsorption by up to 0.01 eV (0.5%), a wider cell (where the site was the same) by 0.01 eV (0.6%), and more held layers by 0.07 eV (3.3%), where the percentages are of those energies' mean size.", "method": "Plane-wave PAW DFT in our DFT code. rev-vdW-DF2 made the structures and vibrations, from starts that learned potentials proposed, and r²SCAN+rVV10, optB88-vdW and RPBE are single points on those structures. optB88-vdW is close kin to rev-vdW-DF2, so their agreement shows little. RPBE has no dispersion, so it binds large fragments too weakly, to the slab and to each other. A star marks what is adsorbed. Energies are electronic, with no zero-point energy unless they say so. PET-MAD ran with D3 dispersion. The slab is Ru64, with its lowest 32 atoms held, in a cell of 1.02 nm² by 25 Å, with a dipole correction. Its k-mesh is 2×2 shifted for structures and 3×3 shifted for energies, which are extrapolated from a Gaussian smearing of 0.2 eV. Each energy had a search for lower electronic states. rev-vdW-DF2's also tested for a magnet, and the other methods have spin only where it found one. In a bond or a structure the slab's atoms are marked (s) and the layer's (l), and z is from the slab's highest atom under the layer alone. Atoms count as bonded within 1.22 times the sum of their covalent radii plus 0.1 Å, and hollows of different stacking aren't told apart. Wavenumbers are with the slab held still, so by the reduced mass the stretch of a bond to one of its atoms is too low, by up to about half where that atom is much the lighter. The layer is held still too, so the stretch of a heavy atom's bond to one of its light atoms can be several times too low. The layer's copies are spectators, and whatever the equation names is added to them. Every structure has that same count, which stay whole on the slab but are arranged anew, and its energy is taken against the layer alone, as its own search arranged it, which needn't be the lowest way. What is added can squeeze the spectators into the rest of a small cell, which can cost more than on a wide face at this coverage. Only a metal atom that is added, bare or in a complex, may bond to spectators, and not if one of its ligands is their like. Any other bond to one counts as another species, and so as another step. Whether such a layer would form, or last at a process's temperature, isn't tested here. Each reactant and product is at its lowest found, in a cell of its own with the whole layer.", "the_layer_alone_in_rev-vdW-DF2": {"copies_by_their_bonds": {"O to 3 Ru": 10}}, "search": "The learned potential PET-MAD began 32 scans, tried tops in 96 further arrangements of the spectators, and refined the lowest. DFT tried 1 of its lowest paths, and a lower one may exist. Moves between sites, of the spectators too, are taken to be faster than the step.", "known_errors": ["Against 15 barriers of small molecules on Ru, Rh, Ir and NiAl, derived from measurements (three are those of functionals that match molecular beams, one of them RPBE), the mean absolute error was 0.41 eV (46% of the mean size) in rev-vdW-DF2, 0.50 (55%) in r²SCAN+rVV10, 0.35 (39%) in optB88-vdW and 0.16 (18%) in RPBE. On average rev-vdW-DF2 put the 7 from the gas 0.56 eV (77%) too low, the 5 splittings on the surface 0.29 eV (31%) too low and the 3 recombinations 0.28 eV (22%) too high. In rev-vdW-DF2, 29 differences between them of over 0.2 eV (0.87 on average) were 58% off, and 86% had the right sign. So rev-vdW-DF2 missed our pass mark (0.2 eV and 25%, with differences under 50% off and 85% right in sign). RPBE met it. Trends between faces are barely tested. No measured case had a halogen, a precursor or a large ligand, or was on Mo or a silicide.", "In all 26 whole reactions that were checked against tabulated enthalpies (of metal halides, carbonyls and RuO₄), all four methods put the way from the gaseous precursor to the film too far uphill, by a mean 1.6 to 1.9 eV a molecule (47% to 57% of the mean size). Their spread doesn't show this error, and how it's shared among the steps is unknown.", "That check is of clean faces. Among spectators only two values were checked, water's binding among O on Ru and CO's barrier to burning among O on Rh (with 0.44 of a layer, against the measured 0.5), and the mean absolute error was 0.18 eV (20% of the mean size) in rev-vdW-DF2, 0.33 (37%) in r²SCAN+rVV10, 0.18 (21%) in optB88-vdW and 0.27 (30%) in RPBE. These are too few for a pass.", "A lower arrangement may exist. A fragment that is no step's reactant has seldom had such a start.", "Of 161 random states and tops on covered faces, a search twice as long from another seed found one lower by over 0.1 eV for 29 (18%), by 1.12 eV at most, and only a higher one for 25. It found one for 1 of the 2 that had none.", "In 14 random cases with no spin in the narrower cells, VASP's r²SCAN+rVV10 gave the saddles' heights over their two ends within 0.008 eV of this program's on average (1.0% of their mean size), and 0.04 eV at worst."], "outcome": "The top is a saddle that was converged on DFT's forces, with a negative curvature along its mode. DFT relaxations from its two sides gave the structures before and after it. Those could stop at 0.05 eV/Å, so either may be a shelf and no true minimum. It's the highest point of a path of several stages, not all of which DFT followed.", "top_above_the_reactants_eV": {"covered": {"rev-vdW-DF2": 1.11, "r²SCAN+rVV10": 1.02, "optB88-vdW": 1.16, "RPBE": 2.15, "range": "1.13 eV, 83% of their mean size (0.14 eV without RPBE)"}, "clean": {"rev-vdW-DF2": 0.49, "r²SCAN+rVV10": 0.5, "optB88-vdW": 0.5, "RPBE": 0.44}}, "top_above_the_products_eV": {"covered": {"rev-vdW-DF2": 1.06, "r²SCAN+rVV10": 1.08, "optB88-vdW": 1.0, "RPBE": 1.36, "range": "0.36 eV, 32% of their mean size (0.08 eV without RPBE)"}, "clean": {"rev-vdW-DF2": 0.24, "r²SCAN+rVV10": 0.28, "optB88-vdW": 0.18, "RPBE": 0.21}}, "reaction_energy_eV": {"covered": {"rev-vdW-DF2": 0.05, "r²SCAN+rVV10": -0.06, "optB88-vdW": 0.16, "RPBE": 0.79, "range": "0.85 eV, 321% of their mean size (0.22 eV without RPBE)", "signs": "differ"}, "clean": {"rev-vdW-DF2": 0.25, "r²SCAN+rVV10": 0.22, "optB88-vdW": 0.31, "RPBE": 0.23}}, "rise_of_the_top_from_the_clean_face_eV": {"rev-vdW-DF2": 2.11, "r²SCAN+rVV10": 2.02, "optB88-vdW": 1.98, "RPBE": 2.78, "range": "0.80 eV, 36% of their mean size (0.13 eV without RPBE)", "signs": "agree"}, "rates": {"about": "By transition-state theory, at kT/h over the highest in free energy of the top and the two sides, with no tunnelling, diffusion or count of equivalent paths. Where two fragments meet, a constant is per site, and is to be multiplied by both coverages. The adsorbate's atoms vibrate harmonically on a rigid slab, with imaginary modes and those under 50 cm⁻¹ raised to that, which understates the entropy of what is loosely bound. They leave out the layer's own vibrations and the entropy of its arrangements.", "°C": [200, 300, 400], "forward": {"rev-vdW-DF2_zero_point_change_to_the_top_eV": 0.01, "rev-vdW-DF2_prefactor_over_the_top_at_300_°C_per_s": "5.2e+10", "log10_rate_constant_per_s": {"rev-vdW-DF2": [-1.2, 0.8, 2.3], "r²SCAN+rVV10": [-0.3, 1.6, 2.9], "optB88-vdW": [-1.7, 0.4, 1.9], "RPBE": [-12.3, -8.3, -5.5], "range": [12.0, 9.9, 8.4], "range_without_RPBE": [1.4, 1.2, 1.0]}}, "backward": {"rev-vdW-DF2_zero_point_change_to_the_top_eV": -0.03, "rev-vdW-DF2_prefactor_over_the_top_at_300_°C_per_s": "3.1e+12", "log10_rate_constant_per_s": {"rev-vdW-DF2": [1.5, 3.5, 4.8], "r²SCAN+rVV10": [1.2, 3.2, 4.6], "optB88-vdW": [2.2, 4.0, 5.3], "RPBE": [-1.7, 0.8, 2.5], "range": [3.9, 3.2, 2.8], "range_without_RPBE": [1.0, 0.8, 0.7]}}}, "in_rev-vdW-DF2": {"apart": {"Ru(Me-amd)(CO)*": "Ru to 2 Ru; Ru to a spectator's O (×2)", "Ru(CO)*": "Ru to 3 Ru; Ru to a spectator's O", "Me-amd*": "N to 2 Ru; N to 1 Ru"}, "along_the_path": {"before": {"eV_against_the_top_on_the_structures_mesh": -0.63, "parting_Ru1–N12_Å": 2.04, "bonded": "Ru to 3 Ru; N to 2 Ru; C to 1 Ru; N to 1 Ru; Ru to a spectator's O"}, "top": {"eV_against_the_top_on_the_structures_mesh": 0.0, "parting_Ru1–N12_Å": 2.9, "bonded": "Ru to 4 Ru; N to 2 Ru; N to 1 Ru; Ru to a spectator's O"}, "after": {"eV_against_the_top_on_the_structures_mesh": -0.79, "parting_Ru1–N12_Å": 3.72, "bonded": "Ru to 3 Ru; N to 2 Ru; N to 1 Ru; Ru to a spectator's O (×2)"}}, "at_the_top": {"bonds_to_the_slab_Å": {"Ru1–Ru(s)": [2.36, 2.86, 3.11, 3.11], "N6–Ru(s)": [2.16, 2.16], "N12–Ru(s)": [2.16]}, "own_bonds_Å": {"C2–N6": 1.49, "N6–C7": 1.39, "C7–C8": 1.5, "C7–N12": 1.32, "N12–C13": 1.47, "Ru1–C17": 1.89, "C17–O18": 1.16}, "bader_charge_e": 0.2, "bader_charges_e": {"Ru1": 0.58, "C2": 0.27, "N6": -0.99, "C7": 0.93, "C8": 0.01, "N12": -1.1, "C13": 0.3, "C17": 0.85, "O18": -1.11}, "work_function_eV": {"the_layer_alone": 6.38, "with_it": 4.69}, "wavenumbers_cm-1": "84i 54 80 91 107 131 153 170 171 186 228 233 265 277 295 354 365 417 420 467 483 521 549 599 791 925 995 1000 1067 1074 1084 1100 1126 1257 1347 1378 1395 1404 1420 1428 1439 1452 1455 1487 1923 2938 2944 2951 3003 3011 3017 3061 3062 3082", "to_the_nearest_spectators_Å": ["Ru1–O(l) 1.97", "H4–O(l) 1.98", "H14–O(l) 2.29"], "structure_Å": "Ru1 0.00 0.00 2.06; C2 -3.92 1.33 2.79; H3 -3.43 1.29 3.78; H4 -4.19 0.31 2.52; H5 -4.84 1.93 2.86; N6 -2.97 1.89 1.80; C7 -2.08 2.77 2.42; C8 -2.60 3.67 3.51; H9 -3.69 3.77 3.45; H10 -2.33 3.29 4.50; H11 -2.15 4.66 3.39; N12 -0.82 2.78 2.04; C13 0.13 3.53 2.88; H14 1.15 3.31 2.55; H15 0.02 3.22 3.93; H16 -0.03 4.62 2.81; C17 1.58 0.55 2.96; O18 2.45 0.87 3.64; Ru(s) 1.65 -1.68 0.04; Ru(s) 0.41 0.70 -0.15; Ru(s) -1.03 -1.68 -0.01; Ru(s) -2.34 0.68 0.12; Ru(s) -3.64 2.90 0.01; Ru(s) -0.94 2.95 -0.11; O(l) -1.79 -0.65 1.54; O(l) -5.00 -0.93 1.20; O(l) 2.95 3.67 1.18"}}, "notes": ["Ru(Me-amd)(CO)* is bound differently on the clean face (Ru to 3 Ru; N to 1 Ru (×2); C to 1 Ru), so the two faces' values are of unlike states."], "run_times": ["a search for a fragment's layers with the learned potential PET-MAD (82 atoms): 707 s on 16 vCPUs (AMD EPYC).", "anneals by molecular dynamics, and relaxations with a learned potential, and not DFT (74 atoms): 107 s on one shared H100.", "relaxations with a learned potential, and not DFT (74 atoms): 1 s on one shared H100.", "rev-vdW-DF2 relaxation of a slab in our DFT code, 4 runs (74 atoms): 36 to 42 s each on 16 vCPUs (AMD EPYC).", "rev-vdW-DF2 single point on a slab in our DFT code, with a search for lower electronic states, 4 runs (74 to 92 atoms): 19 to 330 s each on 16 vCPUs (AMD EPYC).", "a search for a fragment's poses with the learned potential PET-MAD (82 atoms): 706 s on 16 vCPUs (AMD EPYC).", "a search for a step's saddles with the learned potential PET-MAD, 2 runs (82 to 92 atoms): 1,099 to 3,752 s each on 16 vCPUs (AMD EPYC, Intel Xeon).", "a search for a fragment's poses among spectators with the learned potential PET-MAD (92 atoms): 374 s on 16 vCPUs (AMD EPYC).", "rev-vdW-DF2 search for a saddle and its ends in our DFT code, with the learned potential PET-MAD choosing the steps (92 atoms): 779 s on 16 vCPUs (AMD EPYC).", "r²SCAN+rVV10 single point on a slab in our DFT code, with a search for lower electronic states, 2 runs (74 to 92 atoms): 116 to 410 s each on 16 vCPUs (AMD EPYC, Intel Xeon).", "optB88-vdW single point on a slab in our DFT code, with a search for lower electronic states, 2 runs (74 to 92 atoms): 38 to 151 s each on 16 vCPUs (AMD EPYC, Intel Xeon).", "RPBE single point on a slab in our DFT code, with a search for lower electronic states, 2 runs (74 to 92 atoms): 33 to 59 s each on 16 vCPUs (AMD EPYC).", "rev-vdW-DF2 force constants of an adsorbate by finite differences in our DFT code, 3 runs (92 atoms): 690 to 1,732 s each on 16 vCPUs (AMD EPYC, Intel Xeon)."]}